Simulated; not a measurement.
{"material": "amorphous SiO₂/largely crystalline HfO₂ with an oxide layer of 50% Ba and 50% Y, at 3.6×10¹⁴ cations/cm²", "family": "thinner and thicker dipole layers between amorphous silica and largely crystalline hafnia", "design": {"dopant": "Y", "codopant": "Ba", "share": 50, "cations": 4}, "added_cations_1e14_per_cm2": {"Ba": 1.81, "Y": 1.81}, "method": "Learned potentials made this structure. NEP89 quenched the two films, and PET-MAD relaxed them, and then, with every mass set to 25 u, melted the middle of the stack at 5000 K, held it at 3200 K for 4.5 ps, cooled it to 1400 K in 9 ps and then to 100 K, and relaxed it. r²SCAN at 500 eV (PAW, Γ point, dipole correction) then relaxed it for up to 12 steps, towards 0.12 eV/Å. Atoms tagged 0 stayed where the potentials put them, and those tagged 2 moved as one body. The undoped stacks' and crystalline oxides' values were calculated beforehand in the DFT code, with the same PAW files. A threshold shift is the vacuum step of a blank, which is the same stack with a layer of HfO₂, less this stack's. The blank's layer has as many cations as this one. What HSE06 adds to the blank is taken from a blank with eight. No cell was tested for whether bonds still join the silica to the hafnia.", "check_against_measurements": "At this dose the method failed its check. With La, Al and Y, mean shifts from the blank were 0.165 V off, where predicting no shift gives 0.166, though the three came out in the measured order. From the stack with no layer, which wasn't the check's zero, they were 0.05 V off. The measured values were interpolated or scaled from other doses, and the other elements and quantities are unchecked at this one. No measured shift was compared for Ba. Measured with Y alone, in other stacks: −0.14 V for 0.1 nm of its oxide, and −0.22 V for 0.7 nm (Zheng et al., IEEE Transactions on Electron Devices, 2022).", "limits": "There is no silicon channel, gate metal or fixed charge, and the layer was put at the interface by hand. The potentials have no explicit long-range electrostatics. PET-MAD's energies favour large dipoles more than r²SCAN's do, so it probably exaggerates differences between layers. The slab's free faces can set its gap. The melt's height is fixed by an assumed volume for each oxide, which the added thickness mostly repeats.", "note": "This is one small glass. Its step scatters from glass to glass by 0.6 to 1.2 V, depending on the layer, so only the mean of many is a prediction. A state's shares are as the DFT code divides it among the atoms, and another division would give other shares.", "zero_of_the_shifts": "The blank only adds HfO₂ to HfO₂, which should shift nothing, yet its vacuum step lies 0.21 ± 0.05 V from that of the stack with no layer, for an unknown cause. So the zero of these shifts is unsure by about that much, and those from the blank were mostly more negative than the measured ones.", "threshold_shift_of_all_cells_V": {"mean": -0.535, "standard_error": 0.074, "cells": 128, "mean_from_the_stack_with_no_layer": -0.322}, "r2SCAN": {"vacuum_step_hafnia_less_silica_eV": -0.851, "slab_gap_eV": 3.767, "highest_filled_state_shares": {"O": 0.93, "Si": 0.0, "Hf": 0.07, "Ba": 0.0, "Y": 0.0}, "lowest_empty_state_shares": {"O": 0.62, "Si": 0.33, "Hf": 0.03, "Ba": 0.01, "Y": 0.01}, "threshold_shift_V": -0.52, "largest_force_left_eV_per_angstrom": 0.078, "dopants": {"Ba": {"effective_coordination_number": 5.3, "oxygen_bond_angstrom": 2.688, "share_of_its_oxygens_on_Si": 0.9, "share_of_its_oxygens_on_Hf": 0.3}, "Y": {"effective_coordination_number": 4.75, "oxygen_bond_angstrom": 2.237, "share_of_its_oxygens_on_Si": 0.44, "share_of_its_oxygens_on_Hf": 0.67}}, "Si_O_Si_bridges": 42, "oxygens_on_one_Si": 11, "O_O_bonds": 0}, "structure_from_the_learned_potentials": {"cell_angstrom": [10.5, 10.5, 28.0], "elements": "O O O O O O O O O Si O O Si Si O Si Si Si O O O O O O O Si O O O O O Si O O O O O O O O O O Si Si Si O Si O O O Si O O O Si Si O O Si Si Si O Si O Si Si O O Si O Si Si O Hf O O O O O O O Hf Hf O O O Hf Hf O Hf O O O Hf Hf O Hf O O O Hf O O O O O O Hf O O O O Hf O O Hf O Hf Hf O O O O Hf O Hf O O O O O Hf O Hf Hf O Hf Hf O Hf O Hf O O O O O O Ba O Ba Y Y", "tags": "100100010010101110101101110110001101111000110010000000101110111110110000222121121221112121122211111112121211212221111122122112111222221221222122111111111", "positions_angstrom": [[3.895, 0.637, 9.783], [7.977, 2.748, 6.836], [0.426, 9.484, 7.418], [1.852, 7.509, 13.315], [2.584, 2.646, 5.708], [4.185, 0.449, 6.17], [9.515, 9.741, 5.232], [10.037, 7.831, 11.973], [2.039, 4.202, 7.735], [7.746, 1.691, 8.032], [4.438, 5.209, 12.946], [6.371, 1.012, 7.575], [2.318, 0.293, 9.216], [0.568, 9.525, 5.792], [7.006, 5.667, 13.378], [5.301, 5.108, 9.67], [0.439, 6.862, 12.988], [9.56, 9.828, 8.206], [8.699, 1.787, 11.796], [1.297, 8.131, 5.294], [9.124, 6.249, 9.971], [2.781, 9.174, 9.072], [8.597, 4.931, 5.595], [7.543, 8.153, 11.196], [7.697, 2.403, 9.468], [0.044, 5.191, 10.496], [0.085, 3.268, 6.207], [5.47, 7.639, 12.869], [5.799, 6.405, 10.495], [8.351, 9.051, 7.451], [9.152, 0.88, 8.036], [5.559, 10.349, 6.828], [3.456, 2.768, 12.738], [0.471, 9.189, 15.349], [2.138, 6.81, 7.47], [5.244, 6.22, 15.248], [9.518, 9.04, 9.655], [7.852, 4.26, 11.368], [10.169, 6.325, 14.308], [9.245, 4.48, 8.178], [2.243, 1.184, 7.861], [7.773, 6.522, 7.546], [9.063, 7.944, 10.724], [5.963, 7.78, 11.32], [9.147, 3.828, 6.67], [1.614, 5.299, 5.412], [4.629, 3.721, 12.288], [8.038, 7.598, 5.209], [1.598, 0.23, 5.459], [6.657, 4.666, 8.805], [1.607, 3.85, 6.216], [4.051, 5.562, 8.728], [10.165, 6.702, 6.575], [6.602, 9.758, 5.688], [8.562, 2.913, 10.73], [1.216, 6.734, 6.135], [0.979, 3.494, 14.374], [4.734, 9.248, 15.597], [4.326, 9.594, 9.407], [2.69, 1.112, 6.292], [7.4, 4.175, 12.933], [1.371, 5.643, 9.707], [0.305, 0.185, 14.731], [5.094, 8.946, 10.666], [5.493, 6.207, 13.684], [8.066, 5.465, 8.726], [4.813, 3.941, 10.67], [1.032, 0.519, 10.058], [8.619, 6.443, 6.173], [5.19, 9.317, 8.06], [2.451, 5.576, 8.483], [8.099, 9.102, 5.839], [5.551, 3.932, 20.974], [4.081, 7.433, 22.361], [2.786, 2.186, 22.736], [2.204, 5.676, 18.99], [5.228, 9.182, 22.787], [4.784, 7.132, 17.893], [7.18, 7.496, 17.009], [8.081, 3.934, 20.784], [9.421, 5.598, 19.126], [6.668, 5.682, 21.265], [1.417, 2.185, 21.261], [1.606, 2.23, 19.164], [2.093, 3.287, 16.865], [4.162, 9.464, 18.49], [1.418, 9.184, 21.259], [9.997, 4.478, 14.992], [10.479, 2.182, 22.788], [2.865, 0.429, 18.726], [6.914, 9.177, 19.148], [2.786, 9.187, 22.734], [2.785, 5.688, 22.735], [4.081, 0.432, 22.364], [8.444, 4.01, 18.636], [4.959, 2.192, 15.553], [2.948, 3.823, 18.588], [4.131, 1.956, 18.479], [7.136, 3.974, 16.977], [6.935, 5.684, 19.013], [5.715, 9.008, 17.252], [2.831, 7.434, 20.777], [2.248, 7.901, 16.845], [5.226, 5.682, 22.786], [9.852, 3.938, 16.914], [8.036, 5.685, 22.74], [6.897, 2.261, 19.136], [5.721, 2.449, 17.305], [0.301, 3.935, 20.974], [6.697, 0.464, 17.129], [0.302, 7.435, 20.974], [10.48, 9.184, 22.787], [9.332, 7.434, 22.367], [1.911, 0.546, 14.416], [9.377, 2.046, 18.623], [6.004, 5.75, 17.1], [9.915, 0.164, 13.433], [0.47, 8.885, 17.326], [4.08, 3.932, 22.364], [8.081, 0.434, 20.782], [9.968, 7.262, 17.341], [8.037, 2.186, 22.741], [8.083, 7.433, 20.782], [0.409, 2.18, 17.334], [4.645, 4.315, 17.663], [6.668, 2.184, 21.266], [1.64, 9.085, 19.149], [9.376, 9.521, 18.41], [8.478, 3.61, 13.984], [2.831, 0.434, 20.778], [5.553, 0.434, 20.974], [9.334, 0.432, 22.365], [0.302, 0.434, 20.97], [1.416, 5.686, 21.26], [3.018, 7.514, 18.637], [5.228, 2.183, 22.791], [6.669, 9.184, 21.264], [8.008, 0.442, 18.713], [5.555, 7.433, 20.973], [9.331, 3.933, 22.368], [8.037, 9.186, 22.739], [8.477, 7.333, 18.636], [2.828, 3.934, 20.78], [10.478, 5.684, 22.789], [10.059, 3.643, 10.382], [10.038, 1.182, 15.8], [6.086, 3.188, 12.9], [0.374, 5.482, 12.028], [7.575, 0.882, 13.894], [1.562, 0.407, 17.242], [0.89, 1.827, 12.048], [2.729, 8.769, 14.872], [2.939, 2.49, 14.874]]}, "structure_after_r2SCAN": {"cell_angstrom": [10.5, 10.5, 28.0], "elements": "O O O O O O O O O Si O O Si Si O Si Si Si O O O O O O O Si O O O O O Si O O O O O O O O O O Si Si Si O Si O O O Si O O O Si Si O O Si Si Si O Si O Si Si O O Si O Si Si O Hf O O O O O O O Hf Hf O O O Hf Hf O Hf O O O Hf Hf O Hf O O O Hf O O O O O O Hf O O O O Hf O O Hf O Hf Hf O O O O Hf O Hf O O O O O Hf O Hf Hf O Hf Hf O Hf O Hf O O O O O O Ba O Ba Y Y", "tags": "100100010010101110101101110110001101111000110010000000101110111110110000222121121221112121122211111112121211212221111122122112111222221221222122111111111", "positions_angstrom": [[3.82, 0.549, 9.813], [7.977, 2.748, 6.836], [0.426, 9.484, 7.418], [1.766, 7.478, 13.354], [2.584, 2.646, 5.708], [4.185, 0.449, 6.17], [9.515, 9.741, 5.232], [9.95, 7.792, 12.0], [2.039, 4.202, 7.735], [7.746, 1.691, 8.032], [4.408, 5.156, 12.955], [6.371, 1.012, 7.575], [2.267, 0.229, 9.179], [0.568, 9.525, 5.792], [6.976, 5.632, 13.383], [5.288, 5.06, 9.68], [0.36, 6.822, 13.013], [9.56, 9.828, 8.206], [8.72, 1.766, 11.814], [1.297, 8.131, 5.294], [9.1, 6.23, 9.972], [2.743, 9.126, 8.973], [8.597, 4.931, 5.595], [7.478, 8.14, 11.162], [7.701, 2.39, 9.477], [0.041, 5.167, 10.498], [0.085, 3.268, 6.207], [5.435, 7.579, 12.886], [5.792, 6.322, 10.544], [8.351, 9.051, 7.451], [9.152, 0.88, 8.036], [5.559, 10.349, 6.828], [3.435, 2.706, 12.771], [0.341, 9.116, 15.426], [2.138, 6.81, 7.47], [5.206, 6.108, 15.278], [9.479, 9.003, 9.643], [7.866, 4.226, 11.392], [10.086, 6.249, 14.315], [9.245, 4.48, 8.178], [2.243, 1.184, 7.861], [7.773, 6.522, 7.546], [9.012, 7.928, 10.729], [5.915, 7.715, 11.334], [9.147, 3.828, 6.67], [1.614, 5.299, 5.412], [4.599, 3.668, 12.301], [8.038, 7.598, 5.209], [1.598, 0.23, 5.459], [6.657, 4.666, 8.805], [1.607, 3.85, 6.216], [4.051, 5.562, 8.728], [10.165, 6.702, 6.575], [6.602, 9.758, 5.688], [8.576, 2.885, 10.746], [1.216, 6.734, 6.135], [0.9, 3.436, 14.392], [4.588, 9.113, 15.702], [4.274, 9.526, 9.387], [2.69, 1.112, 6.292], [7.381, 4.143, 12.944], [1.363, 5.63, 9.702], [0.225, 0.106, 14.785], [4.984, 8.817, 10.643], [5.461, 6.145, 13.712], [8.066, 5.465, 8.726], [4.78, 3.889, 10.671], [0.95, 0.431, 9.982], [8.619, 6.443, 6.173], [5.19, 9.317, 8.06], [2.451, 5.576, 8.483], [8.099, 9.102, 5.839], [5.405, 3.798, 21.064], [3.936, 7.298, 22.451], [2.64, 2.051, 22.826], [2.066, 5.541, 19.071], [5.082, 9.048, 22.876], [4.62, 6.991, 17.96], [7.022, 7.374, 17.11], [7.935, 3.8, 20.874], [9.276, 5.476, 19.193], [6.522, 5.548, 21.354], [1.271, 2.051, 21.351], [1.45, 2.106, 19.241], [1.957, 3.163, 16.931], [4.001, 9.332, 18.582], [1.272, 9.05, 21.349], [9.945, 4.416, 15.058], [10.333, 2.048, 22.878], [2.701, 0.294, 18.819], [6.764, 9.048, 19.237], [2.641, 9.053, 22.824], [2.639, 5.554, 22.825], [3.935, 0.298, 22.454], [8.303, 3.889, 18.717], [4.86, 2.121, 15.614], [2.8, 3.692, 18.665], [3.97, 1.812, 18.54], [6.991, 3.842, 17.063], [6.79, 5.553, 19.087], [5.562, 8.88, 17.358], [2.685, 7.3, 20.866], [2.083, 7.764, 16.93], [5.08, 5.547, 22.876], [9.727, 3.815, 16.963], [7.89, 5.551, 22.83], [6.743, 2.127, 19.224], [5.577, 2.318, 17.397], [0.155, 3.801, 21.064], [6.547, 0.336, 17.223], [0.156, 7.3, 21.063], [10.334, 9.05, 22.876], [9.186, 7.3, 22.456], [1.833, 0.471, 14.509], [9.223, 1.913, 18.677], [5.857, 5.621, 17.183], [9.888, 0.088, 13.452], [0.312, 8.759, 17.403], [3.934, 3.797, 22.454], [7.936, 0.3, 20.872], [9.789, 7.148, 17.385], [7.892, 2.052, 22.831], [7.937, 7.299, 20.872], [0.267, 2.06, 17.406], [4.5, 4.186, 17.753], [6.523, 2.05, 21.356], [1.478, 8.95, 19.231], [9.232, 9.397, 18.514], [8.43, 3.575, 14.024], [2.685, 0.3, 20.868], [5.407, 0.3, 21.064], [9.188, 0.298, 22.455], [0.157, 0.3, 21.06], [1.271, 5.551, 21.35], [2.862, 7.382, 18.719], [5.082, 2.049, 22.881], [6.523, 9.049, 21.354], [7.858, 0.315, 18.808], [5.409, 7.299, 21.063], [9.185, 3.799, 22.458], [7.891, 9.052, 22.829], [8.323, 7.216, 18.72], [2.683, 3.8, 20.87], [10.333, 5.55, 22.879], [10.065, 3.619, 10.378], [9.919, 1.108, 15.82], [6.069, 3.155, 12.898], [0.359, 5.472, 12.023], [7.589, 0.926, 14.018], [1.398, 0.276, 17.33], [0.876, 1.697, 12.053], [2.602, 8.677, 14.972], [2.854, 2.432, 14.921]]}, "run_times": ["melt and quench of 2 cells with the learned potential PET-MAD, 64 runs (153 atoms): 1,870 to 5,090 s each on 4 vCPUs (AMD EPYC, Intel Xeon).", "r²SCAN relaxation, 128 runs (153 atoms): 103 to 1,250 s each on 16 vCPUs (AMD EPYC, Intel Xeon).", "HSE06 single point, 4 runs (153 atoms): 381 to 768 s each on 16 vCPUs (AMD EPYC, Intel Xeon)."]}